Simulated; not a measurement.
{"formula": "Ba2TaN3", "space_group": "C2/c", "property": "Seebeck coefficient against doping and temperature", "of": {"carriers": "electrons"}, "method": {"name": "Boltzmann equation at a constant relaxation time, on HSE06's bands with spin–orbit coupling, as our own script fitted them to its levels and r²SCAN's", "program": "The DFT code and BoltzTraP2 26.3.1", "known_error": "In our only tests with gaps over 1 eV in r²SCAN, on three oxides and TiCoSb, whose gaps reach 2.2 eV, it fell short of all 14 measured coefficients, typically by a third."}, "notes": ["BoltzTraP2 interpolated the bands from 109 k-points that symmetry leaves distinct, and misses further points near the edges by about 4 meV.", "Each mass is that of one parabolic band with as many electrons and the same conductivity or Seebeck coefficient.", "The values without an axis are for grains of all orientations side by side. In so low a symmetry the axes are the conductivity's principal ones, which are found anew at each doping and temperature.", "While one sign of carrier conducts, the coefficient depends on how the relaxation time changes with energy, and not on its length. The second set of values has scattering in proportion to the density of states, which in doped crystals missed measurements by more, nearly always falling short, and sometimes had the wrong sign.", "Doping only moves the Fermi level in the static crystal's bands, which is crude at 10²¹ per cm³. Phonon drag and polarons are left out, and whether the crystal can be so doped or so heated isn't calculated.", "The remaining notes are on the crystal's structure and ground state.", "One of its competing phases is an azide, and r²SCAN makes azides too stable beside N₂. So an azide can seem stable though the real one would release energy by giving off N₂.", "The gap in r²SCAN is typically 20 to 30% too narrow, by our tests."], "caution": "Some of these results are doubtful; see the notes after them.", "values": {"net_doping_per_cm3": [1e+18, 1e+19, 1e+20, 1e+21], "seebeck_coefficient_microvolt_per_K": {"300 K": [-516, -319, -138, -40], "600 K": [-602, -404, -213, -80], "900 K": [-661, -463, -269, -116]}, "seebeck_coefficient_with_scattering_by_density_of_states_microvolt_per_K": {"300 K": [-463, -268, -100, -10], "600 K": [-550, -353, -164, -24], "900 K": [-600, -402, -208, -48]}, "seebeck_coefficient_by_axis_microvolt_per_K": {"best conducting": {"300 K": [-520, -324, -142, -45], "600 K": [-610, -413, -222, -89], "900 K": [-672, -475, -282, -126]}, "second": {"300 K": [-522, -325, -141, -51], "600 K": [-591, -393, -197, -93], "900 K": [-631, -433, -236, -130]}, "third": {"300 K": [-502, -306, -128, -7], "600 K": [-600, -403, -215, -35], "900 K": [-669, -471, -280, -64]}}, "conductivity_over_relaxation_time_1e18_per_ohm_m_s": {"300 K": [0.033, 0.32, 3.0, 18], "600 K": [0.027, 0.27, 2.6, 18], "900 K": [0.023, 0.23, 2.2, 18]}, "conductivity_over_relaxation_time_by_axis_1e18_per_ohm_m_s": {"best conducting": {"300 K": [0.043, 0.43, 4.0, 30], "600 K": [0.038, 0.38, 3.6, 29], "900 K": [0.034, 0.34, 3.3, 28]}, "second": {"300 K": [0.029, 0.29, 2.7, 15], "600 K": [0.024, 0.24, 2.2, 15], "900 K": [0.019, 0.18, 1.7, 15]}, "third": {"300 K": [0.027, 0.26, 2.2, 9.8], "600 K": [0.021, 0.2, 1.9, 10], "900 K": [0.018, 0.18, 1.7, 9.6]}}, "fermi_level_above_the_conduction_band_bottom_eV": {"300 K": [-0.09, -0.03, 0.05, 0.25], "600 K": [-0.24, -0.12, 0.01, 0.24], "900 K": [-0.42, -0.24, -0.05, 0.21]}, "conductivity_mass_in_electron_masses": {"300 K": [0.86, 0.87, 0.94, 1.6], "600 K": [1.0, 1.0, 1.1, 1.5], "900 K": [1.2, 1.2, 1.3, 1.6]}, "seebeck_mass_in_electron_masses": {"300 K": [1.2, 1.2, 1.2, 1.3], "600 K": [1.2, 1.2, 1.2, 1.4], "900 K": [1.2, 1.2, 1.2, 1.4]}, "highest_power_factor_over_relaxation_time_1e10_W_per_m_K2_s": {"300 K": 5.8, "600 K": 13, "900 K": 24}, "doping_at_that_power_factor_per_cm3": {"300 K": 8e+19, "600 K": 2e+20, "900 K": 1e+21}, "seebeck_coefficient_at_that_power_factor_microvolt_per_K": {"300 K": -155, "600 K": -158, "900 K": -116}, "gap_of_these_bands_eV": 2.98}, "structure": {"cell": {"a": 6.171, "b": 11.853, "c": 13.303, "beta": 91.19}, "sites": [["Ba", "8f", 0.2435, 0.1141, 0.4238], ["Ba", "8f", 0.2495, 0.1977, 0.859], ["Ta", "8f", 0.2403, 0.4972, 0.3336], ["N", "4e", 0, 0.0072, 0.25], ["N", "4e", 0, 0.5599, 0.25], ["N", "8f", 0.1911, 0.3428, 0.3713], ["N", "8f", 0.2255, 0.0903, 0.0503]], "relaxed_in": "r²SCAN", "starting_structure": "a calculated one from the Materials Project"}, "ground_state": {"method": "r²SCAN", "program": "dft", "energy_above_hull_meV_per_atom": 0, "magnetic_order": "none"}, "notes_on_the_results": {"notes": ["The bands are r²SCAN's, corrected by a fit to HSE06's own levels at 36 k-points. Near the edges the fit misses a point that is left out of it by about 8 meV, on average.", "The bands have a gap of 2.98 eV, against a gap of 2.38 eV in r²SCAN with spin–orbit coupling.", "Within 0.3 eV of their bottom, the conduction bands have minima at a point near k = (0, 0.75, 0) (2 valleys) and at the zone-boundary point k = (0, 1, 0) (one valley, 0.24 eV higher). Here k is in the reciprocal axes of the conventional cell. Near the valence band's top the fit misses one of HSE06's own levels by 28 meV. Valleys with a barrier of under 15 meV between them count as one.", "The highest power factor is sought among the dopings of 10¹⁷ to 10²¹ per cm³ that give the coefficient the carriers' own sign, and leave the Fermi level within 0.5 eV of the gap. At 900 K it is still rising at one of those limits."]}, "run_times": {"this_property": ["r²SCAN+SOC single point with band energies, 6 runs (24 atoms, 24 k-points): from 17 s (bands at 5 k-points) to 78 s (bands at 63 k-points) on 16 vCPUs (AMD EPYC), summing to 3.6 min.", "Gaussian-process model of a hybrid's correction to the bands, 3 runs: 1 to 3 s each on 4 vCPUs, summing to 5 s.", "HSE06+SOC single point with band energies, 5 runs (24 atoms, 12 k-points, bands at 6 k-points, light settings): 87 to 95 s each on 32 vCPUs (AMD EPYC), summing to 7.5 min.", "BoltzTraP2, band interpolation and Boltzmann transport (24 atoms, 23 bands, 109 irreducible k-points): 6 s on 4 vCPUs (AMD EPYC).", "BoltzTraP2, band interpolation and search for valleys (24 atoms, 23 bands, 109 irreducible k-points): 4 s on 4 vCPUs (AMD EPYC).", "Together these used 5.0 vCPU-hours."]}}